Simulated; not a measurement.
{"formula": "EuTe", "space_group": "Fm-3m", "property": "the optical frequencies, with the atoms that move in each", "method": {"name": "lattice dynamics at Γ, starting from the crystal as relaxed in r²SCAN+rVV10", "program": "our DFT code", "run_in": "r²SCAN+rVV10", "as_run": ["Our DFT code calculated the vibrations at Γ from displacements in r²SCAN+rVV10, for the relaxed crystal, in its magnetic order."], "in_general": "The harmonic frequencies at the zone centre of the primitive cell are calculated in the ground state's own method and magnetic order, for a metal or an insulator. They leave out the longitudinal shift, anharmonicity and the rest of the zone, so they can't show that a crystal is stable. Against 15 or more crystals' measurements, r²SCAN's and HSE06's highest frequency was typically 2 or 3% off, more if soft. Our DFT code gives the force constants, or VASP the forces on displaced atoms, from which our own scripts take them. The scripts impose the crystal's symmetry and the acoustic sum rule, and find the modes.", "caveats": ["The ground state's runs didn't search the filling of the open d or f shell, so a state of lower energy, perhaps with a gap, may have been missed."]}, "notes": ["Our DFT code calculated the vibrations at Γ from displacements in r²SCAN+rVV10, for the relaxed crystal, in its magnetic order."], "structure": {"cell": {"a": 6.507}, "sites": [["Eu", "4a", 0, 0, 0], ["Te", "4b", 0.5, 0.5, 0.5]], "relaxed_in": "r²SCAN+rVV10", "starting_structure": "a measured one from the Crystallography Open Database"}, "values": {"lowest_optical_vibration_at_Γ_in_cm⁻¹": 116, "highest_vibration_at_Γ_without_the_longitudinal_shift_in_cm⁻¹": 116}, "notes_on_the_results": {"notes": ["Optical vibrations at Γ in cm⁻¹: 116 (×3). Its kinetic energy is 54% Te and 46% Eu.", "Each element's frequency in cm⁻¹, if one of its atoms moved in every primitive cell, all in step, with the other atoms held, as a root mean square over sites and directions: Eu 79 and Te 86. The root mean square of all the frequencies at Γ, with the three acoustic ones as zero, is 82 cm⁻¹."]}, "run_times": {"this_calculation": ["Our DFT code, r²SCAN+rVV10 finite-difference Γ-point phonons with their ground state (2 atoms, 14×14×14 k-mesh, spin-polarised): 94 s on 16 vCPUs (Intel Xeon)."]}}